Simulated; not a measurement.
{"property": "adsorption energy", "adsorbate": "SiH2Cl2", "adsorbate_name": "dichlorosilane", "adsorbate_formula": "H2Cl2Si", "surface": "θ-TaN(0001), with a full layer of NH in the places of the next N", "series": ["Adsorption of the chlorosilanes on θ-TaN(0001), with a full layer of NH in the places of the next N, changing the number of Cl", "Adsorption of SiH2Cl2 on NHx-ended nitrides, changing the nitride"], "definition": "The energy of the slab with one adsorbate, less those of the relaxed clean slab and the free adsorbate, so that a negative one means binding. It has no zero-point, thermal or spin–orbit term.", "method": "Plane-wave PAW DFT, with a dipole correction and Gaussian smearing of 0.2 eV, extrapolated to none. r²SCAN+rVV10 relaxed the slabs at a cutoff of 570 eV with a shifted 2×2 mesh, and their energies are single points with a shifted 3×3 mesh. rev-vdW-DF2 and vdW-DF2 each relaxed the lowest structure and its references again, with no search of its own (so a looser form may be lower in it) and with the slab scaled to its own lattice, at 510 eV (570 for vdW-DF2). The free adsorbate is in a box, at Γ with 0.01 eV of smearing. The DFT code's cutoffs are the middle of a smooth edge, and its single points have its search for lower electronic states. The slab's runs have no spin.", "slab": "The slab was cut from the bulk crystal, with 7 atomic layers, and Ta outermost on both sides. The lowest 3 are held at the bulk's places. Its cell has 48 Ta, 48 N and 12 H, and one adsorbate on one side, which is 1.12 per nm².", "search": "The learned potential PET-MAD with D3 and another learned potential proposed poses from 208 starts and 48 further moves. DFT took a few steps in 10 trials, and went on to relax 4. The search was for the whole molecule, and didn't look for its reactions, whose products may lie much lower. Starts were put in contact, so a barrier may lie between the gas and a structure here.", "known_errors": "This sort of face wasn't checked against measurements. On others r²SCAN+rVV10 mostly bound small adsorbates too strongly, with mean errors of 23% for atoms, radicals and CO on bare metals, 31% for other molecules there and 41% on bare conducting compounds. Against the RPA on its own structures, on Cu, Ru, Mo and TiN, r²SCAN+rVV10 bound molecules more strongly by 0.42 eV on average (44%, in 38 cases), and atoms and radicals by 0.45 eV (12%, in 17). rev-vdW-DF2 did so by 21% and 13%. In 70 random cases, two searches that were at least as thorough as this one differed by over 0.05 eV in five (by up to 1.2 eV, or about 50%), and in a sixth only one of them found a minimum with the molecule whole. So a lower structure is missed in a few per cent or more. In 25 cases, 1.3 to 2 times the area moved the energy by 0.02 eV on average (1%), and 0.19 at most. On ten metallic faces two more held layers moved CO's and O's energies by 0.06 eV on average (2%), and by 0.13 at most.", "notes": ["θ-TaN has the structure of WC, and isn't the usual hexagonal phase, ε. Barrier films are mostly cubic or amorphous. The full, ordered layer is an idealised ending."], "adsorption_energy_eV": {"r²SCAN+rVV10": -0.36, "rev-vdW-DF2": -0.32, "vdW-DF2": -0.34}, "agreement": "The 3 functionals agree on the sign. They span 0.04 eV, or 11% of r²SCAN+rVV10's value.", "in_r²SCAN+rVV10": {"geometry": {"about": "A bond here is a distance within 0.4 Å of the sum of two covalent radii, or 0.3 Å with H.", "binding": "No atom of it is within bonding distance of the surface, and it has no ordinary hydrogen bond.", "pair_that_comes_nearest_to_a_bond_ang": {"adsorbate Cl to surface H": 2.79}, "height_of_its_lowest_Cl_over_the_outermost_N_ang": 3.39, "its_most_changed_bonds_free_and_adsorbed_ang": {"Si–Cl": [[2.04, 2.044], [2.04, 2.044]], "Si–H": [[1.473, 1.474], [1.473, 1.473]]}, "largest_move_in_the_slab_but_for_H_ang": {"N": 0.01}, "shortest_distance_to_its_periodic_images_ang": 7.36}, "parts_of_the_energy_eV": {"straining_the_slab": 0.01, "straining_the_adsorbate": 0.0, "joining_the_two_in_those_shapes": -0.37}, "rVV10's_term_within_the_whole_eV": -0.27, "bader_charges_e": {"net_on_the_adsorbate's_atoms": -0.01}, "dipole_of_the_free_adsorbate_debye": 1.12, "work_function_clean_and_covered_eV": [2.97, 2.92], "vibrations": {"about": "Harmonic and unscaled. The slab is fixed. Modes against the surface are rough, and those under 100 cm⁻¹ aren't listed.", "free_per_cm": [2277, 2264, 956, 874, 713, 596, 584, 522, 186], "adsorbed_per_cm": [2274, 2256, 943, 864, 710, 593, 571, 516, 185], "change_of_zero_point_energy_on_adsorption_eV": 0.01}, "other_relaxed_structures": [{"binding": "Its Si is bonded to 1 N of the surface. It accepts 4 hydrogen bonds. Within the slab 1 Ta–H bond formed.", "closest_bonds": ["adsorbate Si (which had bonds to 2 Cl and 2 H) to surface N (which had bonds to 1 H and 3 Ta), 1.85 Å"], "energy_from_the_same_zero_eV": 0.11}], "structure": {"about": "In Å, from the slab's nearest atom, with z along the outward normal.", "cell_ang": [[10.15, 0.0, 0.0], [-5.075, 8.79, 0.0], [0.0, 0.0, 32.0]], "adsorbate": ["Si 1.19 1.05 2.63", "H 1.43 0.57 4.00", "H 1.69 0.12 1.60", "Cl 2.13 2.85 2.40", "Cl -0.83 1.28 2.38"], "nearest_atoms_of_the_slab": ["H 0.00 0.00 0.00", "H 2.64 1.52 0.00", "H 2.60 -1.47 0.01", "H 2.59 4.40 0.00", "H -2.48 1.48 0.00", "H 0.04 2.96 0.00", "N 2.59 1.48 -1.01", "N 0.05 0.01 -1.01", "N 2.59 -1.46 -1.00", "N 2.59 4.40 -1.01", "N -2.49 1.47 -1.01", "H 0.05 -2.92 0.00", "H 5.14 0.02 0.00", "Ta 1.74 0.01 -2.23", "H 5.13 2.94 0.00", "N 0.05 2.94 -1.01"]}}, "as_the_other_functionals_relaxed_it": {"rev-vdW-DF2": {"lattice_longer_by_percent": 0.3, "distance_from_its_Cl_to_H_ang": 2.75}, "vdW-DF2": {"lattice_longer_by_percent": 2.7, "distance_from_its_Cl_to_H_ang": 2.83}}, "orbital_levels_from_the_vacuum_eV": {"about": "An empty level within 1.2 eV of the vacuum is left out.", "r²SCAN+rVV10": {"free_adsorbate": {"highest_filled": -8.08}}}, "runs_below": "They are those on the slab with its adsorbate, and any that ran out of memory. The references' had like inputs, and are left out with their warnings. The first steps were stopped after six on purpose, which the DFT code can call a failure.", "run_times": ["relaxations with a learned potential, and not DFT (113 atoms): 19 s on one shared H100.", "search for poses with the learned potential PET-MAD-S 1.6.0 and D3 (113 atoms): 984 s on 16 vCPUs (AMD EPYC).", "r²SCAN+rVV10 first steps from several poses in the DFT code, 3 runs (113 atoms): 930 to 2,219 s each on 8 vCPUs (AMD EPYC, Intel Xeon).", "r²SCAN+rVV10 relaxation, 4 runs (113 atoms): 167 to 303 s each on 8 vCPUs (AMD EPYC).", "r²SCAN+rVV10 forces at displaced structures, for vibrations, in the DFT code (113 atoms): 4,876 s on 8 vCPUs (AMD EPYC).", "run in the DFT code that needed more memory, 2 runs: 1,282 to 2,062 s each on 8 vCPUs (AMD EPYC).", "r²SCAN+rVV10 single point (113 atoms): 698 s on 16 vCPUs (AMD EPYC).", "r²SCAN+rVV10 single point, 3 runs (113 atoms): 1,220 to 1,375 s each on 8 vCPUs (AMD EPYC).", "rev-vdW-DF2 relaxation (113 atoms): 664 s on 8 vCPUs (AMD EPYC).", "rev-vdW-DF2 single point (113 atoms): 300 s on 8 vCPUs (AMD EPYC).", "vdW-DF2 relaxation (113 atoms): 521 s on 8 vCPUs (AMD EPYC).", "vdW-DF2 single point (113 atoms): 316 s on 8 vCPUs (AMD EPYC)."]}